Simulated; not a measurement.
{"formula": "Pd8Ge2Sb", "space_group": "C2/m", "property": "relaxed structure and formation energy", "method": {"name": "r²SCAN", "program": "dft", "known_error": "On alloys and other crystals with few anions or none in our tests, it missed measured formation enthalpies by 0.05 eV per atom and volumes by 1.5% on average. Its competing phases and elements may have used any of our builds. Put on one zero, their energies agreed within 0.13 meV per atom in nine of ten, but about one magnetic run in fifty ended in another state."}, "notes": ["A learned potential took the relaxation's first steps, and DFT finished it. No distortion of lower symmetry was looked for, except any that an order of spins or orbitals brings, so the crystal may be unstable against one.", "The values with spin–orbit coupling rest on a further run, with no atom moved. All the others leave it out.", "The hull is built from a list of measured and predicted phases of these elements, in the same method. Most of those were relaxed by a learned potential and then loosely by DFT, which in a few left the potential's cell as it was.", "In our tests the cohesive energies of 22 transition metals missed by 0.4 eV per atom on average, and a compound carries its elements' errors in proportion.", "The states at the Fermi level are averaged over about 0.1 eV.", "A label such as Pd1 counts that element's sites, in the structure's order.", "The formation energy is relative to fcc Pd (ferromagnetic in r²SCAN, unlike the real metal; the moments lower that metal by about 10 meV per Pd atom), diamond Ge and rhombohedral Sb.", "Our list of phases has no other structure of this formula, so none was compared."], "structure": {"cell": {"a": 14.725, "b": 4.035, "c": 6.221, "beta": 110.5}, "sites": [["Pd", "4i", 0.0943, 0, 0.4676], ["Pd", "4i", 0.1741, 0, 0.9516], ["Pd", "4i", 0.306, 0, 0.7025], ["Pd", "4i", 0.468, 0, 0.2435], ["Ge", "4i", 0.3127, 0, 0.314], ["Sb", "2a", 0, 0, 0]], "relaxed_in": "r²SCAN", "before_relaxation": {"source": "a calculated one from the Alexandria database", "space_group": "C2/m", "cell": {"a": 14.711, "b": 4.1, "c": 6.289, "beta": 111.16}, "sites": [["Pd", "4i", 0.0952, 0, 0.4667], ["Pd", "4i", 0.1746, 0, 0.9491], ["Pd", "4i", 0.3097, 0, 0.7103], ["Pd", "4i", 0.4679, 0, 0.2406], ["Ge", "4i", 0.3124, 0, 0.3179], ["Sb", "2a", 0, 0, 0]]}}, "values": {"formation_energy_eV_per_atom": -0.448, "energy_above_hull_meV_per_atom": 13, "cohesive_energy_eV_per_atom": 4.37, "band_gap_eV": 0.0, "states_at_fermi_level_per_eV_per_atom": 0.4, "unenhanced_sommerfeld_coefficient_mJ_per_K2_per_mol_of_atoms": 0.94, "density_g_per_cm3": 10.73, "volume_Å3_per_atom": 15.74, "magnetic_order": "none", "formation_energy_with_spin_orbit_eV_per_atom": -0.442, "band_gap_with_spin_orbit_eV": 0.0, "states_at_fermi_level_with_spin_orbit_per_eV_per_atom": 0.4, "dimensions_of_bonding": 3, "is_polar": false, "nearest_neighbours_Å": {"Pd–Ge": 2.45, "Pd–Sb": 2.66}, "neighbours": {"Pd1": "2 Ge at 2.55 Å, 1 Sb at 2.75 Å and 9 Pd at 2.77 to 3.05 Å", "Pd2": "3 Ge (1 at 2.45 and 2 at 2.66 Å), 1 Sb at 2.68 Å and 8 Pd at 2.82 to 2.91 Å [distorted cuboctahedron]", "Pd3": "3 Ge (1 at 2.45 and 2 at 2.65 Å) and 6 Pd at 2.88 to 2.94 Å", "Pd4": "1 Ge at 2.47 Å, 2 Sb at 2.66 Å and 7 Pd at 2.77 to 3.05 Å", "Ge": "9 Pd at 2.45 to 2.66 Å", "Sb": "8 Pd (4 at 2.66, 2 at 2.68 and 2 at 2.75 Å) [distorted cube]"}, "shortest_distances_of_other_pairs_Å": {"Ge–Ge": 3.98}, "lowest_mixture_of_other_formulas": [{"formula": "Pd21Ge8", "space_group": "I4_1/a", "share_of_atoms": 0.603, "formation_energy_eV_per_atom": -0.468, "structure_is_from": "the Materials Project"}, {"formula": "Pd20Sb7", "space_group": "R-3", "share_of_atoms": 0.351, "formation_energy_eV_per_atom": -0.439, "structure_is_from": "the Materials Project"}, {"formula": "Pd2Ge", "space_group": "P-62m", "share_of_atoms": 0.047, "formation_energy_eV_per_atom": -0.522, "structure_is_from": "the Materials Project"}], "energy_above_that_mixture_meV_per_atom": 13}, "notes_on_the_results": {"notes": ["No lower state came from starting with parallel spins."]}, "run_times": {"relaxation_and_ground_state": ["The learned potential PET-MAD, first guess at the structure, which DFT may not use (11 atoms): 17 s on 4 vCPUs (AMD EPYC).", "r²SCAN single point, 2 runs (11 atoms): 15 s (200 k-points, light settings) and 18 s (60 k-points, spin-polarised) on 4 vCPUs (AMD EPYC).", "r²SCAN single point, 3 runs (11 atoms): from 10 s (200 k-points, spin-polarised, light settings) to 13 s (512 k-points) on 16 vCPUs (AMD EPYC), summing to 33 s.", "r²SCAN relaxation, 2 runs (11 atoms): 17 s (243 k-points, 6 steps) and 21 s (512 k-points, 4 steps) on 16 vCPUs (AMD EPYC).", "r²SCAN single point with band energies (11 atoms, 288 k-points, bands at 372 k-points): 19 s on 16 vCPUs (AMD EPYC).", "r²SCAN single point with density of states (11 atoms, 135 k-points, 1,080-point k-mesh for the density of states): 11 s on 16 vCPUs (AMD EPYC).", "r²SCAN+SOC single point with density of states (11 atoms, 135 k-points, 1,080-point k-mesh for the density of states): 59 s on 16 vCPUs (AMD EPYC).", "Together these used 46 vCPU-minutes."]}}